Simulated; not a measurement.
{"formula": "Cu2Au", "space_group": "Pnma", "property": "Bader charges", "method": {"name": "r²SCAN, with Bader's analysis of the density", "program": "our DFT code", "known_error": "In our tests on over 100 crystals, our DFT code's and VASP's mean charges of an element differed by 0.01 e in the median, and by about 0.3 e at most, in perchlorates, where our DFT code's match a calculation with all the electrons."}, "notes": ["A Bader charge is not an oxidation state: in a salt it's usually smaller, and in an alloy it also counts how the atoms share the space.", "Our own script averages the atoms' charges, and gives any maximum of the density on a bond between two like atoms of a non-metal or metalloid to those atoms.", "Electrons between the atoms, as in an electride, count as an atom's unless the density has a maximum there.", "The values leave out spin–orbit coupling."], "structure": {"cell": {"a": 5.336, "b": 3.82, "c": 7.993}, "sites": [["Cu", "4c", 0.1121, 0.25, 0.2464], ["Cu", "4c", 0.1282, 0.25, 0.9207], ["Au", "4c", 0.1384, 0.25, 0.5923]], "relaxed_in": "r²SCAN", "starting_structure": "a calculated one from the Alexandria database"}, "values": {"mean_charges_e": {"Cu": 0.24, "Au": -0.48}, "mean_basin_volumes_Å3": {"Cu": 11.3, "Au": 18.1}}, "ground_state": {"method": "r²SCAN", "program": "our DFT code", "energy_above_hull_meV_per_atom": 8, "magnetic_order": "none"}, "run_times": {"this_property": ["Our DFT code, r²SCAN single point with Bader charges (12 atoms, 560 k-points): 10 s on 16 vCPUs (AMD EPYC)."]}}